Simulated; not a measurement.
{"formula": "GdPdZn", "space_group": "P-62m", "property": "surface energy and work function", "of": {"face": "(0 0 0 1)", "terminations": ["Gd3Pd, with Pd2Zn3 at 1.93 Å beneath it as cut", "Pd2Zn3, with Gd3Pd at 1.93 Å beneath it as cut"]}, "method": {"name": "r²SCAN on a slab", "program": "dft", "known_error": "In our r²SCAN tests on four faces of Fe and Ni, work functions were 0.25 to 1.0 eV too low, and Fe's mean surface energy matched measurement; other magnets' are untested."}, "notes": ["The slab was started in the crystal's magnetic order, and no other was tried at the face.", "The surface stress is rough: in our test on one face of a metal, it went from 0.8 to 1.9 N/m with the mesh and the thickness.", "The moments are sizes, for each element's outermost atoms, however deep those lie. Each is within a sphere whose radius is about 0.4 of its atom's shortest bond, so a change in that bond at the face changes the value by that alone.", "The cut breaks 19.5 Gd–Zn (3.18 to 3.24 Å), 13.0 Gd–Pd (2.94 Å) and 6.5 Pd–Zn (2.64 to 2.65 Å) bonds per nm², for the two new faces together.", "The slab's two sides differ, so its energy and stress are their means, and any pair of numbers is in the order of the terminations.", "The slab is bare and stoichiometric. A learned potential (PET-OMat, with Tb for Gd) chose its cut and starting positions, from which r²SCAN relaxed it, with its middle held. A reconstruction may have been missed, and no other thickness was tried.", "The remaining notes are on the crystal's structure and ground state.", "A real form can lie above another if it is made at high pressure or temperature. DFT can also misrank two forms, as r²SCAN puts rutile above anatase, and hcp Co above bcc.", "A non-collinear magnetic order, of which none was calculated, may be lower.", "r²SCAN can choose the wrong magnetic order in a metal."], "caution": "The crystal's structure or ground state is in some doubt; see the notes after the results.", "structure": {"cell": {"a": 7.306, "c": 3.866}, "sites": [["Gd", "3f", 0.4068, 0, 0], ["Pd", "1a", 0, 0, 0], ["Pd", "2d", "1/3", "2/3", 0.5], ["Zn", "3g", 0.753, 0, 0.5]], "relaxed_in": "r²SCAN", "starting_structure": "a calculated one from the Materials Project", "slab": {"atoms": 54, "thickness_A": 11.6, "surface_cell": {"a": 7.29, "b": 12.67, "gamma": 90.0}}}, "values": {"mean_surface_energy_J_per_m2": 1.27, "work_function_eV": [3.24, 4.06], "mean_tensile_surface_stress_averaged_over_directions_N_per_m": 0.8, "outer_atoms_move_out_from_slab_middle_A": [{"Gd": -0.1, "Pd": -0.14}, {"Zn": -0.09, "Pd": -0.08}], "moment_within_spheres_of_topmost_atoms_μB": [{"Gd": 7.14}, {"Gd": 7.07}], "their_moment_within_spheres_in_the_crystal_μB": [{"Gd": 7.11}, {"Gd": 7.11}]}, "ground_state": {"method": "r²SCAN", "program": "dft", "energy_above_hull_meV_per_atom": 10, "magnetic_order": "antiferromagnetic"}, "notes_on_the_results": {"notes": ["The remaining notes are on the crystal's structure and ground state.", "The crystal lies 10 meV per atom above another structure of this formula, one built by analogy with a form of CePdZn, in space group Pnma."]}, "run_times": {"this_property": ["The learned potential PET-OMat, first guess at the structure, which DFT may not use (18 atoms): 7 s on 4 vCPUs (AMD EPYC).", "The learned potential PET-OMat, screening and relaxations of candidate slabs, 3 runs (at most 96 atoms): from 28 s (1 face) to 2.3 min (9 faces) on 16 vCPUs, summing to 4.1 min.", "r²SCAN relaxation in a fixed cell, 3 runs (spin-polarised, cell with vacuum): from 3.6 min (36 atoms, 25 k-points, 4 steps) to 6.7 min (54 atoms, 15 k-points, 5 steps) on 16 vCPUs (Intel Xeon), summing to 15 min.", "r²SCAN relaxation in a fixed cell (72 atoms, 15 k-points, spin-polarised, cell with vacuum, 5 steps): 11 min on 32 vCPUs (Intel Xeon).", "r²SCAN single point, 6 runs (spin-polarised): from 82 s (36 atoms, 49 k-points, cell with vacuum) to 13 min (54 atoms, 40 k-points, cell with vacuum) on 16 vCPUs, summing to 37 min.", "r²SCAN single point, 2 runs (spin-polarised): 9.7 min (36 atoms, 308 k-points) and 19 min (72 atoms, 28 k-points, cell with vacuum) on 32 vCPUs (Intel Xeon).", "Together these used 36 vCPU-hours.", "These runs were for 4 cuts of its faces together."]}}